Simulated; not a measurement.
{"material": "amorphous SiO₂/largely crystalline HfO₂ with an oxide layer of 50% Ag and 50% Sr, at 10.9×10¹⁴ cations/cm²", "family": "thinner and thicker dipole layers between amorphous silica and largely crystalline hafnia", "design": {"dopant": "Ag", "codopant": "Sr", "share": 50, "cations": 12}, "added_cations_1e14_per_cm2": {"Ag": 5.44, "Sr": 5.44}, "method": "Learned potentials made this structure. NEP89 quenched the two films, and PET-MAD relaxed them, and then, with every mass set to 25 u, melted the middle of the stack at 5000 K, held it at 3200 K for 4.5 ps, cooled it to 1400 K in 9 ps and then to 100 K, and relaxed it. r²SCAN at 500 eV (PAW, Γ point, dipole correction) then relaxed it for up to 12 steps, towards 0.12 eV/Å. Atoms tagged 0 stayed where the potentials put them, and those tagged 2 moved as one body. The undoped stacks' and crystalline oxides' values were calculated beforehand in the DFT code, with the same PAW files. A threshold shift is the vacuum step of a blank, which is the same stack with a layer of HfO₂, less this stack's. The blank's layer has as many cations as this one. What HSE06 adds to the blank is taken from a blank with eight. No cell was tested for whether bonds still join the silica to the hafnia.", "check_against_measurements": "At this dose the method failed its check. With La, Al and Y, mean shifts from the blank were 0.37 V off, where predicting no shift gives 0.29, though the three came out in the measured order. From the stack with no layer, which wasn't the check's zero, they were 0.20 V off. The measured values were interpolated or scaled from other doses, and the other elements and quantities are unchecked at this one. No measured shift was compared for Ag. Measured with Sr alone, in other stacks: the most negative of five caps of unknown dose (Kirsch et al., Applied Physics Letters, 2008), whose shifts were 0.25 to 0.6 V in size (Sivasubramani et al., VLSI Symposium 2007).", "limits": "There is no silicon channel, gate metal or fixed charge, and the layer was put at the interface by hand. The potentials have no explicit long-range electrostatics. PET-MAD's energies favour large dipoles more than r²SCAN's do, so it probably exaggerates differences between layers. The slab's free faces can set its gap. The melt's height is fixed by an assumed volume for each oxide, which the added thickness mostly repeats.", "note": "This is one small glass. Its step scatters from glass to glass by 0.6 to 1.2 V, depending on the layer, so only the mean of many is a prediction. A state's shares are as the DFT code divides it among the atoms, and another division would give other shares.", "zero_of_the_shifts": "The blank only adds HfO₂ to HfO₂, which should shift nothing, yet its vacuum step lies 0.41 ± 0.05 V from that of the stack with no layer, for an unknown cause. So the zero of these shifts is unsure by about that much, and those from the blank were mostly more negative than the measured ones.", "threshold_shift_of_all_cells_V": {"mean": -1.502, "standard_error": 0.084, "cells": 121, "mean_from_the_stack_with_no_layer": -1.075}, "r2SCAN": {"vacuum_step_hafnia_less_silica_eV": -2.237, "slab_gap_eV": 1.894, "highest_filled_state_shares": {"Si": 0.01, "O": 0.45, "Hf": 0.0, "Ag": 0.52, "Sr": 0.01}, "lowest_empty_state_shares": {"Si": 0.03, "O": 0.38, "Hf": 0.02, "Ag": 0.5, "Sr": 0.08}, "threshold_shift_V": 0.58, "largest_force_left_eV_per_angstrom": 0.308, "dopants": {"Ag": {"effective_coordination_number": 2.37, "oxygen_bond_angstrom": 2.197, "share_of_its_oxygens_on_Si": 0.7, "share_of_its_oxygens_on_Hf": 0.3}, "Sr": {"effective_coordination_number": 4.56, "oxygen_bond_angstrom": 2.487, "share_of_its_oxygens_on_Si": 0.69, "share_of_its_oxygens_on_Hf": 0.38}}, "Si_O_Si_bridges": 41, "oxygens_on_one_Si": 15, "O_O_bonds": 0}, "structure_from_the_learned_potentials": {"cell_angstrom": [10.5, 10.5, 30.0], "elements": "Si O Si Si Si O O O O Si O O Si O O O O O Si O O Si O O Si Si O Si O Si O O O O Si O O Si O Si O O O Si Si O Si Si Si O Si O O O Si O O O O O O O O Si O O O O O Si O O Hf O Hf O O O O O O Hf O O O Hf Hf O Hf O O Hf Hf Hf O O Hf O Hf O O Hf Hf Hf O Hf O O O Hf O O Hf Hf Hf O O O O O O Hf O O Hf O O O O O O O O O O Hf O O Hf Hf O O O O Ag O Sr O O O Ag Sr Sr Sr Ag Ag O Sr O Sr Ag O O Ag O", "tags": "000010011100010000011100110110011101101110000110110000111001101111001000221212122212212122222111211121122122221122122121122111222221111112111111111111111111111111111", "positions_angstrom": [[8.664, 9.329, 6.347], [10.185, 8.838, 6.286], [7.684, 6.596, 6.2], [7.259, 2.282, 8.626], [5.914, 9.467, 11.781], [2.057, 10.131, 6.268], [5.978, 1.662, 7.832], [8.277, 8.632, 17.561], [2.056, 8.551, 17.007], [1.755, 1.766, 9.054], [9.453, 3.037, 5.354], [3.985, 9.291, 7.744], [4.941, 5.082, 6.374], [9.54, 9.693, 9.929], [10.035, 4.465, 7.602], [1.264, 8.725, 8.332], [8.048, 9.364, 7.867], [1.68, 3.224, 8.4], [7.469, 8.053, 8.667], [3.062, 6.095, 16.3], [3.499, 7.518, 9.675], [0.98, 0.664, 11.846], [6.226, 5.941, 5.857], [8.746, 0.332, 5.737], [5.466, 4.648, 9.433], [7.057, 6.817, 11.194], [8.416, 2.32, 7.511], [8.65, 0.302, 10.732], [4.263, 4.04, 10.253], [5.539, 1.998, 6.287], [4.389, 0.881, 6.016], [7.417, 5.272, 17.126], [0.439, 9.928, 13.099], [7.929, 1.492, 9.876], [3.386, 0.126, 7.058], [1.81, 1.386, 13.072], [0.563, 4.971, 10.04], [2.026, 5.938, 6.221], [5.291, 10.071, 13.122], [3.388, 7.589, 16.891], [6.818, 3.722, 9.196], [6.88, 1.986, 5.364], [7.811, 8.13, 5.599], [4.512, 8.522, 9.045], [0.859, 4.606, 8.516], [0.542, 0.752, 8.611], [9.022, 6.369, 13.416], [1.22, 8.806, 6.71], [8.702, 5.335, 16.124], [7.921, 7.737, 10.181], [9.922, 4.499, 5.974], [8.8, 5.603, 5.578], [1.813, 5.718, 7.822], [5.887, 7.891, 8.526], [9.711, 9.417, 14.007], [9.173, 7.97, 13.466], [6.223, 7.826, 12.16], [4.932, 5.23, 7.977], [3.539, 5.602, 5.755], [1.429, 9.946, 10.773], [9.802, 1.131, 11.619], [0.9, 5.006, 5.457], [5.111, 9.496, 10.349], [0.584, 9.807, 9.381], [7.443, 10.112, 11.54], [8.482, 10.405, 14.301], [4.967, 3.49, 6.063], [1.839, 7.519, 5.968], [10.443, 9.14, 15.47], [8.409, 1.913, 5.94], [7.998, 6.759, 7.815], [3.024, 1.074, 8.301], [6.268, 5.183, 23.121], [7.38, 3.433, 22.83], [4.496, 0.004, 20.559], [10.101, 10.431, 22.633], [3.023, 10.478, 19.026], [7.71, 1.684, 24.644], [9.874, 6.357, 16.61], [4.902, 1.68, 24.596], [10.1, 3.426, 22.628], [3.604, 10.43, 24.219], [8.116, 5.931, 12.108], [2.132, 10.43, 22.827], [7.381, 10.435, 22.831], [10.179, 8.286, 17.235], [1.016, 1.68, 23.11], [3.597, 5.303, 20.443], [1.018, 8.68, 23.112], [2.46, 8.681, 24.642], [2.459, 1.683, 24.636], [8.856, 3.43, 24.217], [1.018, 5.179, 23.111], [9.984, 3.562, 20.438], [0.43, 1.596, 20.767], [6.924, 1.394, 16.955], [6.269, 8.684, 23.119], [4.636, 8.209, 16.099], [10.131, 6.902, 20.579], [6.087, 5.143, 20.97], [4.852, 10.433, 22.636], [4.742, 6.945, 20.493], [2.011, 1.784, 19.018], [8.855, 10.433, 24.219], [7.712, 5.181, 24.646], [2.113, 8.74, 19.252], [10.154, 1.681, 24.589], [4.902, 5.182, 24.595], [2.13, 6.93, 22.828], [6.266, 1.684, 23.12], [6.03, 8.738, 21.017], [3.308, 3.205, 18.752], [3.604, 6.929, 24.22], [3.602, 3.43, 24.219], [9.935, 10.262, 20.476], [10.099, 6.929, 22.629], [4.902, 8.68, 24.592], [3.593, 7.357, 18.547], [2.459, 5.18, 24.641], [1.942, 1.532, 16.951], [8.267, 3.102, 19.498], [8.858, 6.931, 24.22], [7.712, 8.687, 24.646], [0.347, 9.879, 18.707], [4.478, 3.451, 20.468], [3.311, 1.736, 20.775], [4.851, 6.931, 22.636], [10.154, 5.178, 24.586], [4.851, 3.431, 22.637], [2.131, 3.432, 22.824], [10.154, 8.676, 24.588], [6.308, 6.955, 19.1], [0.837, 8.707, 20.992], [5.9, 1.675, 20.867], [3.509, 8.62, 20.746], [7.182, 8.866, 19.265], [0.73, 5.174, 20.988], [7.38, 6.934, 22.836], [6.894, 1.665, 18.909], [7.134, 5.001, 19.168], [0.629, 7.221, 18.856], [8.889, 5.454, 20.03], [8.8, 8.434, 20.44], [9.241, 3.866, 15.75], [8.687, 1.902, 15.001], [5.764, 10.325, 18.941], [6.353, 9.934, 15.301], [5.817, 3.489, 18.887], [6.1, 5.825, 10.404], [1.537, 1.944, 10.673], [3.228, 3.12, 16.05], [5.523, 5.943, 15.307], [9.87, 3.688, 11.532], [2.769, 5.762, 10.736], [1.378, 5.518, 14.971], [3.446, 2.687, 13.304], [10.354, 5.473, 13.361], [2.08, 10.414, 15.026], [4.699, 3.884, 14.571], [2.077, 5.219, 18.52], [5.925, 2.661, 15.699], [0.592, 3.329, 18.869], [8.241, 0.288, 19.619], [0.426, 2.828, 16.348], [8.049, 5.982, 14.724]]}, "structure_after_r2SCAN": {"cell_angstrom": [10.5, 10.5, 30.0], "elements": "Si O Si Si Si O O O O Si O O Si O O O O O Si O O Si O O Si Si O Si O Si O O O O Si O O Si O Si O O O Si Si O Si Si Si O Si O O O Si O O O O O O O O Si O O O O O Si O O Hf O Hf O O O O O O Hf O O O Hf Hf O Hf O O Hf Hf Hf O O Hf O Hf O O Hf Hf Hf O Hf O O O Hf O O Hf Hf Hf O O O O O O Hf O O Hf O O O O O O O O O O Hf O O Hf Hf O O O O Ag O Sr O O O Ag Sr Sr Sr Ag Ag O Sr O Sr Ag O O Ag O", "tags": "000010011100010000011100110110011101101110000110110000111001101111001000221212122212212122222111211121122122221122122121122111222221111112111111111111111111111111111", "positions_angstrom": [[8.664, 9.329, 6.347], [10.185, 8.838, 6.286], [7.684, 6.596, 6.2], [7.259, 2.282, 8.626], [5.972, 9.374, 11.779], [2.057, 10.131, 6.268], [5.978, 1.662, 7.832], [8.976, 8.054, 16.908], [2.758, 8.027, 16.341], [1.716, 1.754, 8.98], [9.453, 3.037, 5.354], [3.985, 9.291, 7.744], [4.941, 5.082, 6.374], [9.578, 9.697, 9.934], [10.035, 4.465, 7.602], [1.264, 8.725, 8.332], [8.048, 9.364, 7.867], [1.68, 3.224, 8.4], [7.469, 8.053, 8.667], [3.688, 5.602, 15.51], [3.515, 7.519, 9.703], [1.133, 0.692, 11.735], [6.226, 5.941, 5.857], [8.746, 0.332, 5.737], [5.428, 4.68, 9.442], [7.186, 6.766, 11.116], [8.416, 2.32, 7.511], [8.684, 0.291, 10.753], [4.199, 4.166, 10.328], [5.539, 1.998, 6.287], [4.389, 0.881, 6.016], [8.252, 4.594, 16.521], [0.822, 9.882, 12.838], [7.975, 1.499, 9.885], [3.386, 0.126, 7.058], [2.127, 1.378, 12.851], [0.511, 4.968, 10.008], [2.026, 5.938, 6.221], [5.245, 9.864, 13.122], [4.058, 7.03, 16.2], [6.738, 3.68, 9.239], [6.88, 1.986, 5.364], [7.811, 8.13, 5.599], [4.512, 8.522, 9.045], [0.859, 4.606, 8.516], [0.494, 0.769, 8.505], [9.48, 6.293, 12.924], [1.22, 8.806, 6.71], [9.441, 4.89, 15.48], [7.981, 7.773, 10.156], [9.922, 4.499, 5.974], [8.8, 5.603, 5.578], [1.813, 5.718, 7.822], [5.887, 7.891, 8.526], [10.184, 9.106, 13.647], [9.561, 7.878, 12.751], [6.389, 7.731, 12.174], [4.932, 5.23, 7.977], [3.539, 5.602, 5.755], [1.572, 10.056, 10.567], [9.865, 1.059, 11.65], [0.9, 5.006, 5.457], [5.161, 9.448, 10.368], [0.582, 9.84, 9.309], [7.455, 10.124, 11.574], [8.969, 9.961, 14.211], [4.967, 3.49, 6.063], [1.839, 7.519, 5.968], [11.118, 8.435, 14.816], [8.409, 1.913, 5.94], [7.998, 6.759, 7.815], [3.024, 1.074, 8.301], [6.933, 4.596, 22.416], [8.045, 2.846, 22.125], [5.187, -0.57, 19.836], [10.766, 9.844, 21.928], [3.734, 9.913, 18.288], [8.376, 1.097, 23.939], [10.688, 5.75, 16.065], [5.567, 1.093, 23.891], [10.765, 2.839, 21.923], [4.269, 9.843, 23.514], [8.28, 5.783, 11.876], [2.797, 9.842, 22.122], [8.047, 9.848, 22.126], [10.885, 7.728, 16.613], [1.682, 1.093, 22.404], [4.264, 4.734, 19.726], [1.683, 8.093, 22.407], [3.125, 8.094, 23.937], [3.124, 1.096, 23.93], [9.521, 2.843, 23.512], [1.683, 4.592, 22.406], [10.709, 2.981, 19.722], [1.127, 1.021, 20.072], [7.556, 1.047, 16.355], [6.934, 8.097, 22.414], [5.335, 7.647, 15.475], [10.845, 6.311, 19.88], [6.753, 4.586, 20.292], [5.517, 9.846, 21.931], [5.427, 6.351, 19.776], [2.712, 1.223, 18.229], [9.52, 9.846, 23.514], [8.378, 4.594, 23.941], [2.831, 8.172, 18.555], [10.819, 1.094, 23.884], [5.568, 4.595, 23.89], [2.795, 6.343, 22.123], [6.931, 1.096, 22.415], [6.715, 8.166, 20.319], [3.982, 2.652, 18.058], [4.27, 6.342, 23.515], [4.267, 2.843, 23.514], [10.641, 9.689, 19.78], [10.764, 6.342, 21.924], [5.567, 8.093, 23.887], [4.268, 6.746, 17.846], [3.124, 4.593, 23.936], [2.66, 1.083, 16.162], [8.946, 2.529, 18.911], [9.523, 6.344, 23.515], [8.377, 8.1, 23.941], [1.048, 9.317, 18.014], [5.132, 2.889, 19.769], [4.004, 1.147, 20.052], [5.516, 6.344, 21.931], [10.819, 4.591, 23.88], [5.516, 2.844, 21.932], [2.796, 2.845, 22.119], [10.819, 8.089, 23.883], [7.013, 6.371, 18.419], [1.541, 8.138, 20.3], [6.583, 1.067, 20.195], [4.213, 8.05, 20.038], [7.896, 8.274, 18.608], [1.432, 4.584, 20.292], [8.045, 6.347, 22.131], [7.603, 1.112, 18.299], [7.837, 4.416, 18.496], [1.375, 6.652, 18.195], [9.613, 4.881, 19.306], [9.514, 7.845, 19.759], [9.967, 3.568, 14.716], [9.192, 1.547, 14.52], [6.477, 9.738, 18.197], [6.829, 9.552, 15.141], [6.502, 2.917, 18.252], [6.142, 5.829, 10.384], [1.462, 2.0, 10.584], [3.866, 2.519, 15.034], [6.092, 5.656, 14.202], [9.869, 3.535, 11.403], [2.525, 5.913, 10.849], [1.956, 5.079, 14.239], [3.661, 2.886, 12.131], [10.856, 5.503, 12.716], [2.938, 9.951, 14.241], [5.331, 3.491, 13.881], [2.748, 4.629, 17.711], [6.564, 2.371, 15.101], [1.258, 2.731, 18.115], [8.938, -0.303, 18.952], [1.13, 2.404, 15.419], [8.726, 5.863, 14.336]]}, "run_times": ["melt and quench of 2 cells with the learned potential PET-MAD, 64 runs (165 atoms): 2,866 to 7,043 s each on 4 vCPUs (AMD EPYC, Intel Xeon).", "r²SCAN relaxation, 124 runs (165 atoms): 115 to 1,288 s each on 16 vCPUs (AMD EPYC, Intel Xeon).", "HSE06 single point, 4 runs (165 atoms): 513 to 999 s each on 16 vCPUs (AMD EPYC, Intel Xeon)."]}